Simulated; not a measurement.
{"material": "amorphous Be₀.₉Ba₀.₁O₁ on 4H-SiC", "family": "amorphous insulators on GaN and silicon carbide", "design": {"channel": "4H-SiC", "host": "Be", "guest": "Ba", "share": 0.1, "nitrogen": 0}, "what": "band alignment of amorphous Be₀.₉Ba₀.₁O₁ on 4H-SiC(0001)", "method": "The line-up is the mean of 10 stacks in r²SCAN, and the insulator's edges are the median of 6 vibrating cells in dielectric-dependent PBE0. All were quenched with the learned potential PET-MAD. The channel's edges are HSE06's, with spin–orbit coupling. The code is our DFT code, but for the channel's lattice and spin–orbit shift and the permittivity, which are VASP's. The interfaces are abrupt, with no interlayer. A stack has a gap if r²SCAN gives it over 0.3 eV at its one k-point. The others are averaged in, and the barriers are unsound if they are the majority. The optical permittivity is from r²SCAN in VASP.", "check_against_measurements": {"summary": "Barriers for holes were compared with 18 photoemission values from three groups, mostly of simple oxides on GaN. A change of insulator within one group's values was 0.63 eV off, against 1.03 eV for predicting no change, but among the metal oxides alone it was hardly better than predicting no change. Barriers for electrons failed the same check (1.6 eV off, no better than no change), and oxynitrides, the interface's own dipole and the other properties are unchecked.", "properties": {"barrier for holes": {"bar": "missed, with an error in a change of 0.63 eV, where 0.5 was allowed and predicting no change gives 1.03", "least_change_taken_as_resolved": "0.65 eV"}}, "failed": {"barrier for electrons": "an error in a change of 1.63 eV, against a bar of 0.50 and 1.60 for predicting no change"}}, "known_limit": "Against 12 measured cases on GaN and SiC, ten of this method's conduction edges were within about 0.8 eV, as often high as low. MgO's was about 3 eV too low, and that of an oxide of Al and Ti 1.5 eV too high. So a change in the barrier for electrons between insulators was no better than predicting none.", "caveats": ["By our own rule, a cell is partly crystallised if its cations' strongest Bragg peak is over half a perfect crystal's. Glassy ones have 0.15 to 0.4 of it, and some lie between.", "The hybrid's gaps of these glasses can miss those of real films by about 2 eV either way. Silica's is 9.9 eV against a measured 8.9 (Afanas'ev and Stesmans, 2000), and MgO's barriers on GaN are 2.3 eV for holes and 0.1 for electrons, against a measured 1.2 and 2.8 (Supardan and colleagues, 2019)."], "percent_of_stacks_with_a_gap": 100.0, "channel_gap_ev": 3.137, "values": {"electron_barrier_ev": 1.631, "hole_barrier_ev": 2.663, "insulator_gap_ev": 7.431, "density_g_cm3": 3.04, "optical_permittivity": 2.736}, "standard_errors_of_sampling": {"electron_barrier_ev": 0.147, "hole_barrier_ev": 0.106, "insulator_gap_ev": 0.108, "density_g_cm3": 0.026, "optical_permittivity": 0.012}, "partly_crystallised_but_counted_with_the_rest": {"stacks": "0 of 10", "cells_of_the_glass": "0 of 6"}, "definitions": "The barrier for holes is the channel's valence edge less the insulator's, and that for electrons is the insulator's conduction edge less the channel's. By our own rule, the glass's valence edge passes over one filled level for every 20 anions, which in oxides usually puts it 0.2 to 0.7 eV under the highest, and with nitrogen can put it further. Its conduction edge passes over up to as many empty levels that are spread over fewer than ten atoms.", "run_times": ["r²SCAN and HSE06 on the channel's crystal in our DFT code (8 atoms): 8 s on 16 vCPUs (Intel Xeon).", "melt, quench and vibrations of the glass with PET-MAD, 6 runs (142 atoms): 3,108 to 4,304 s each on 4 vCPUs (AMD EPYC).", "r²SCAN relaxation of the glass in our DFT code, 6 runs (142 atoms): 207 to 652 s each on 16 vCPUs (Intel Xeon).", "levels of the glass in our DFT code, once with HSE06 and twice with dielectric-dependent PBE0, 6 runs (142 atoms): 235 to 383 s each on 16 vCPUs (Intel Xeon).", "melt and quench of the insulator on the channel with PET-MAD, 10 runs (312 atoms): 708 to 2,829 s each on 16 vCPUs (AMD EPYC, Intel Xeon).", "r²SCAN relaxation of the stack in our DFT code, 10 runs (408 atoms): 236 to 445 s each on 16 vCPUs (Intel Xeon)."]}